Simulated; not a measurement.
{"formula": "Ba3Si2B6O16", "space_group": "P-1", "property": "Seebeck coefficient against doping and temperature", "of": {"carriers": "electrons"}, "method": {"name": "Boltzmann equation at a constant relaxation time, on r²SCAN's bands with spin–orbit coupling", "program": "The DFT code and BoltzTraP2 26.3.1", "known_error": "In our only tests with gaps over 1 eV in r²SCAN, on three oxides and TiCoSb, whose gaps reach 2.2 eV, it fell short of all 14 measured coefficients, typically by a third. Our checks add no k-points between the lines that a note describes, so a value can occasionally be off by several times what they show, above all where many bands cross near an edge, as in a supercell."}, "notes": ["Each mass is that of one parabolic band with as many electrons and the same conductivity or Seebeck coefficient.", "The values without an axis are for grains of all orientations side by side. In so low a symmetry the axes are the conductivity's principal ones, which are found anew at each doping and temperature.", "While one sign of carrier conducts, the coefficient depends on how the relaxation time changes with energy, and not on its length. The second set of values has scattering in proportion to the density of states, which in doped crystals missed measurements by more, nearly always falling short, and sometimes had the wrong sign.", "The highest power factor is sought among the dopings of 10¹⁷ to 10²¹ per cm³ that give the coefficient the carriers' own sign, and leave the Fermi level within 0.5 eV of the gap.", "Doping only moves the Fermi level in the static crystal's bands, which is crude at 10²¹ per cm³. Phonon drag and polarons are left out, and whether the crystal can be so doped or so heated isn't calculated.", "The remaining notes are on the crystal's structure and ground state.", "The gap in r²SCAN is typically 20 to 30% too narrow, by our tests."], "values": {"net_doping_per_cm3": [1e+18, 1e+19, 1e+20, 1e+21], "seebeck_coefficient_microvolt_per_K": {"300 K": [-430, -238, -83, -21], "600 K": [-525, -329, -150, -53], "900 K": [-597, -400, -214, -87]}, "seebeck_coefficient_with_scattering_by_density_of_states_microvolt_per_K": {"300 K": [-380, -190, -43, 69], "600 K": [-465, -269, -88, 57], "900 K": [-525, -328, -138, 23]}, "seebeck_coefficient_by_axis_microvolt_per_K": {"best conducting": {"300 K": [-434, -241, -88, -30], "600 K": [-534, -338, -161, -58], "900 K": [-606, -409, -224, -85]}, "second": {"300 K": [-430, -237, -83, -12], "600 K": [-523, -327, -148, -47], "900 K": [-594, -396, -211, -95]}, "third": {"300 K": [-426, -233, -75, -4], "600 K": [-512, -315, -133, -48], "900 K": [-582, -385, -200, -82]}}, "conductivity_over_relaxation_time_1e18_per_ohm_m_s": {"300 K": [0.044, 0.43, 3.9, 15], "600 K": [0.037, 0.37, 3.2, 13], "900 K": [0.026, 0.26, 2.3, 11]}, "conductivity_over_relaxation_time_by_axis_1e18_per_ohm_m_s": {"best conducting": {"300 K": [0.054, 0.54, 5.0, 25], "600 K": [0.048, 0.48, 4.3, 21], "900 K": [0.035, 0.35, 3.2, 17]}, "second": {"300 K": [0.042, 0.41, 3.6, 13], "600 K": [0.035, 0.35, 3.0, 12], "900 K": [0.024, 0.24, 2.1, 10]}, "third": {"300 K": [0.036, 0.35, 2.9, 5.4], "600 K": [0.028, 0.28, 2.3, 6.5], "900 K": [0.018, 0.18, 1.6, 6.3]}}, "fermi_level_above_the_conduction_band_bottom_eV": {"300 K": [-0.06, 0.0, 0.11, 0.34], "600 K": [-0.19, -0.07, 0.08, 0.3], "900 K": [-0.36, -0.18, 0.02, 0.26]}, "conductivity_mass_in_electron_masses": {"300 K": [0.64, 0.65, 0.73, 1.9], "600 K": [0.76, 0.77, 0.87, 2.2], "900 K": [1.1, 1.1, 1.2, 2.5]}, "seebeck_mass_in_electron_masses": {"300 K": [0.61, 0.61, 0.63, 0.7], "600 K": [0.64, 0.64, 0.66, 0.9], "900 K": [0.74, 0.75, 0.78, 1.0]}, "highest_power_factor_over_relaxation_time_1e10_W_per_m_K2_s": {"300 K": 3.1, "600 K": 7.3, "900 K": 11}, "doping_at_that_power_factor_per_cm3": {"300 K": 4e+19, "600 K": 9e+19, "900 K": 2e+20}, "seebeck_coefficient_at_that_power_factor_microvolt_per_K": {"300 K": -138, "600 K": -156, "900 K": -164}, "gap_of_these_bands_eV": 6.25}, "structure": {"cell": {"a": 5.032, "b": 7.572, "c": 8.547, "alpha": 77.17, "beta": 77.73, "gamma": 87.36}, "sites": [["Ba", "1a", 0, 0, 0], ["Ba", "2i", 0.1211, 0.5798, 0.7341], ["Si", "2i", 0.2589, 0.1738, 0.5595], ["B", "2i", 0.3167, 0.7597, 0.296], ["B", "2i", 0.469, 0.3047, 0.9755], ["B", "2i", 0.4787, 0.0916, 0.253], ["O", "2i", 0.0287, 0.7267, 0.3888], ["O", "2i", 0.2003, 0.3242, 0.9943], ["O", "2i", 0.2786, 0.972, 0.6724], ["O", "2i", 0.2847, 0.1783, 0.3665], ["O", "2i", 0.3551, 0.6391, 0.1784], ["O", "2i", 0.3655, 0.9451, 0.2048], ["O", "2i", 0.4041, 0.7715, 0.8954], ["O", "2i", 0.4987, 0.7057, 0.4147]], "relaxed_in": "r²SCAN", "starting_structure": "a measured one from the Crystallography Open Database"}, "ground_state": {"method": "r²SCAN", "program": "dft", "energy_above_hull_meV_per_atom": 0, "magnetic_order": "none"}, "notes_on_the_results": {"notes": ["The bands have a gap of 6.25 eV, against a gap of 6.25 eV without spin–orbit coupling.", "Within 0.3 eV of their bottom, the conduction bands have minima at Γ (one valley).", "The sums count the calculated bands' states within 1.2 eV of the band edges, with BoltzTraP2's limit on the Fermi function's argument (fd._FD_XMAX) set to 60. For the second set, our script finds the mean squared velocity at each energy in bins of 0.005 meV, on up to eight randomly shifted k-meshes.", "BoltzTraP2 interpolated the bands from 1,170 k-points that symmetry leaves distinct, and misses further points near the edges by about 1 meV. The crystal's lattice planes lie up to 8.2 Å apart, so each k-point near a band edge was put on a line of 16 across the zone, at right angles to those planes. As a check, the sums were repeated with lines of half as many, and with a Fourier series that is smoother from one line to the next, each time with other random shifts. That changes the given tables of Seebeck coefficients and conductivities by 1% or less, with a coefficient's size taken as at least 86 μV/K and at most 500."]}, "run_times": {"this_property": ["r²SCAN+SOC single point with band energies, 2 runs (27 atoms, 36 k-points): 4 s (bands at 71 k-points) and 4 s (bands at 93 k-points) on one H100 GPU.", "r²SCAN+SOC single point with band energies, 6 runs (27 atoms, 36 k-points): from 25 s (bands at 20 k-points) to 4.7 min (bands at 207 k-points) on 16 vCPUs (Intel Xeon), summing to 17 min.", "BoltzTraP2, band interpolation and Boltzmann transport, 3 runs (27 atoms, 16 bands): from 24 s (1,170 irreducible k-points) to 34 s (586 irreducible k-points) on 4 vCPUs (AMD EPYC), summing to 88 s.", "BoltzTraP2, band interpolation and search for valleys (27 atoms, 16 bands, 144 irreducible k-points): 2 s on 4 vCPUs (Intel Xeon).", "Together these used 4.5 vCPU-hours and 9 s of an H100."]}}